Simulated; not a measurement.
{"formula": "Rb2PbO3", "space_group": "Pnma", "property": "point defect", "of": {"defect": "Rb on Pb's site"}, "method": {"name": "r²SCAN supercell at one k-point, searched from several starting structures in PBEsol, corrected for its size, and set against HSE06's band edges", "program": "VASP 6.6.1, with our DFT code for the band edges and the permittivity, and pydefect 0.10.1 for the correction"}, "notes": ["Charges from +3 to −3 were calculated, in a supercell of 48 atoms whose images lie 9.6 Å apart. There, at one mean-value k-point, away from Γ, VASP relaxed 25 defect structures with PBEsol, and then, with r²SCAN, the best at each charge that the defect held. A relaxation stops, often at its first step in the second functional, once it is predicted to gain under 4 meV more in the first or 8 meV in the second, and that gain is counted. One that runs out of steps may have up to 50 meV left. The size correction (after Kumagai and Oba) uses a static permittivity of 7.5 to 12.8 by axis.", "Each charge's spin was chosen at a k-point that splits degenerate levels, and in PBEsol unless another came close there, so a higher one may be the true one. This Rb has no valence electron left to give once the defect's charge is −3, so at −1 the further holes are on the host's atoms. Only the nearest neighbours are listed, so longer bonds may be left out.", "The remaining notes are on the crystal's structure and ground state.", "The gap in r²SCAN is typically 20 to 30% too narrow, by our tests."], "caution": "Some of these results are doubtful; see the notes after them.", "values": {"stable_charges": null, "transition_levels": null, "formation_energy_with_fermi_level_at_valence_band_top_eV": null, "formation_energy_with_fermi_level_in_mid_gap_eV": null}, "structure": {"cell": {"a": 6.061, "b": 10.911, "c": 7.392}, "sites": [["Rb", "8d", 0.2346, 0.087, 0.1076], ["Pb", "4c", 0.2657, 0.25, 0.6571], ["O", "4c", 0.3376, 0.25, 0.3885], ["O", "8d", 0.0068, 0.1201, 0.7289]], "relaxed_in": "r²SCAN", "starting_structure": "a measured one from the Crystallography Open Database"}, "ground_state": {"method": "r²SCAN", "program": "our DFT code", "energy_above_hull_meV_per_atom": 0, "magnetic_order": "none"}, "notes_on_the_results": {"notes": ["The band edges are HSE06's, by our DFT code, 2.7 eV apart. Aligned by the mean electrostatic potential, HSE06's valence-band top lies 0.64 eV below r²SCAN's, and its conduction-band bottom 0.24 eV above r²SCAN's, whose gap is 1.85 eV with the supercell's settings. These values leave out spin–orbit coupling, which hardly changes the ground state's gap. Unless it is said below, a deep level stays put while those edges move, so its depth changes by that edge's shift.", "The defect's levels aren't settled, since at a charge of +1 a run didn't finish or didn't settle.", "The study goes on without counting those runs of the defect, so none of the numbers below is settled. As the Fermi level rises through the gap, the defect's charge goes from +2 to 0, then −1. (+2/0) isn't settled: it comes out 0.85 eV above the valence-band top and 1.88 eV below the conduction-band bottom, but would move towards the trapped hole's level by as much as that one is too deep, divided by its change of charge. The crossing (+2/−1) doesn't depend on that, and lies 1.21 eV above the valence-band top. (0/−1) lies 1.91 eV above the valence-band top and 0.82 eV below the conduction-band bottom: its hole traps itself on a single O (one with 1 Pb and 5 Rb neighbours). That comes from the closed shell's own orbital, counted from the band edge, which avoids the self-interaction that spreads such a carrier. This level moves with that edge, so HSE06's shift is no part of its depth.", "At a charge of −1, it has 5 O at 2.77 to 3.03 Å, where Pb had 5 O at 2.03 to 2.20 Å, and lies 0.8 Å off the site, and one O atom has moved 1.8 Å away from the defect's site, and two O have formed a bond of 1.51 Å. At a charge of +2, with one unpaired electron and 95% of the atoms' spin on two O, it has 5 O at 2.62 to 2.80 Å, where Pb had 5 O at 2.03 to 2.20 Å, and lies 0.9 Å off the site, and one O atom has moved 2.8 Å off its site, and two O have formed a bond of 1.34 Å. At a charge of 0 the defect has the trapped hole. 70% of its orbital is on one O, with 8% on another O nearby. The first O's bond to Pb, of 2.11 Å, lengthens by 0.09 Å, and its 5 bonds to Rb, of 2.75 to 3.09 Å, change by between −0.03 and +0.12 Å.", "Formation energy, not settled: 2.72 eV with the Fermi level in mid-gap (1.01 eV at the valence-band top and 1.89 eV at the conduction-band bottom), under the conditions of growth that favour the defect most, with chemical potentials, counted from the elements at 0 K, of −1.51 eV for Rb and −1.77 eV for Pb, in equilibrium with O₂ gas at 1000 K and 1 bar and solid Rb₄PbO₄ from the Materials Project. Under the conditions that favour it least, it costs 0.15 eV more.", "At a charge of +2 the defect can capture an electron from the conduction-band bottom, which frees 1.88 eV. Its luminescence isn't settled, since its levels aren't, so these numbers are only for information. The atoms then rearrange, by 25.2 amu^½ Å in mass-weighted distance, and give 1.65 eV to phonons, so the emission peaks at 0.23 eV. Of that relaxation, 0.27 eV is the correction for the cell's size, mostly for the ions' polarisation beyond it. The motion and its forces are only those within the cell. An atom moves by 1.5 Å or more, so that distance is too long if a like site lies nearer. By the forces that set off that motion, the phonons' mean energy is 19 meV, and so the Huang–Rhys factor is 85. That makes the band 0.42 eV wide at half its height in the cold, and 0.70 eV at 300 K. The two states' parabolas cross 0.01 eV up, which is the classical barrier to capture without light. Any error in HSE06's gap passes into these energies. This capture is at the level (+2/+1), 0.86 eV above the valence-band top and 1.88 eV below the conduction-band bottom. That isn't among the levels above, since the state at a charge of +1 misses being stable by 0.00 eV where it comes nearest. In that state, with two unpaired electrons and 81% of the atoms' spin on four O, it has 5 O at 2.77 to 3.15 Å, where Pb had 5 O at 2.03 to 2.20 Å, and lies 0.9 Å off the site, and one O atom has moved 2.0 Å away from the defect's site, and two O have formed a bond of 1.35 Å.", "At a charge of +1, −1 and −3 at least one starting structure didn't settle, or rearranged the whole cell, and is left out. Not every starting structure settled in the search for a distortion that traps a hole at a charge of −1, so a lower state at a charge of 0 may have been missed.", "These further numbers aren't settled. At a charge of 0 the search for a trapped hole found one that is bound by 2.25 eV, but its level reached the gap's other edge, where this method can't follow it."], "on_the_method": {"known_error": "This sort of defect wasn't checked systematically, but donors' levels deeper than 0.1 eV were 0.4 eV from measured ones on average, and anion vacancies' 0.6 eV; formation energies were 0.5 eV off for Schottky and Frenkel pairs, nearly all in halides, and a like calculation of neutral oxygen vacancies was 0.8 eV off."}}, "run_times": {"this_property": ["Our DFT code, r²SCAN single point (24 atoms, 24 k-points): 15 s on 4 vCPUs (Intel Xeon).", "Our DFT code, HSE06 single point with band energies (24 atoms, 24 k-points, bands at 1 k-point): 97 s on 16 vCPUs (AMD EPYC).", "Our DFT code, r²SCAN single point with band energies (24 atoms, 54 k-points, bands at 4 k-points): 31 s on 4 vCPUs (Intel Xeon).", "Our DFT code, r²SCAN DFPT Γ-point phonons, permittivity and Born charges with their ground state (24 atoms, 36 k-points, further k-points of its own for the field's response): 3.9 min on 16 vCPUs (Intel Xeon).", "pydefect, finite-size charge corrections, 43 runs: 2 to 4 s each on 4 vCPUs, summing to 2.4 min.", "Its runs, timed or not, include those on the perfect crystal, and any on an element, but not those behind its hull of competing phases."]}}